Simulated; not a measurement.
{"formula": "Mo2N", "space_group": "I4_1/amd", "property": "relaxed structure and ground state", "method": {"name": "PBE", "program": "dft", "in_general": "The crystal is relaxed with density functional theory in a plane-wave PAW code, using PBE, a GGA functional, with spin. DFT starts from a learned potential's guess (PET-MAD or PET-OMat) where that lies near the starting structure, and from the starting structure too where the guess goes far. A few collinear magnetic orders are tried wherever a moment survives, and the relaxation keeps the starting symmetry unless such an order lowers it. All this is at 0 K, for perfectly ordered crystals, without zero-point energy, spin–orbit coupling, a Hubbard U or long-range dispersion forces."}, "structure": {"origin_choice": 2, "cell": {"a": 4.252, "c": 8.037}, "sites": [["Mo", "8e", 0, 0.25, 0.1354], ["N", "4a", 0, 0.75, 0.125]], "relaxed_in": "PBE", "starting_structure": "a measured one from the Crystallography Open Database", "before_relaxation": {"space_group": "I4_1/amd", "origin_choice": 2, "cell": {"a": 4.2, "c": 8}, "sites": [["Mo", "8e", 0, 0.25, 0.133], ["N", "4a", 0, 0.75, 0.125]]}}, "values": {"volume_Å3_per_atom": 12.11, "density_g_per_cm3": 9.41, "formation_energy_eV_per_atom": -0.267, "band_gap_eV": 0.0, "magnetic_order": "none"}, "measured": ["Measured at an unlisted temperature: a = 4.200 Å and c = 8.000 Å (Monatshefte für Chemie 101, 127, 1970; COD 1541975). The relaxed volume is 3.0% larger. In the measured cell, the relaxed fractional coordinates put every atom within 0.02 Å of its measured place."], "notes_on_the_results": {"notes": ["Relaxed Mo₂N: space group I4_1/amd, 6 atoms in the primitive cell, 12.11 Å³ per atom, 9.41 g/cm³", "Neighbours: Mo has 3 N (1 at 2.09 and 2 at 2.13 Å) and 12 Mo at 2.81 to 3.04 Å. N has 6 Mo (2 at 2.09 and 4 at 2.13 Å) [NMo₆ octahedron].", "Formation energy: −0.267 eV per atom, from bcc Mo (space group Im-3m) and N₂ molecules.", "Magnetism: no moments. No lower state came from starting with parallel or opposed spins.", "Band gap (PBE): none, so it is a metal. The density of states at the Fermi level, averaged over about 0.1 eV, is 0.78 per eV per atom."]}, "run_times": {"this_calculation": ["PBE single point, 11 runs: from 3 s (6 atoms, 128 k-points, spin-polarised) to 8 s (12 atoms, 216 k-points, spin-polarised, light settings) on 4 vCPUs (AMD EPYC), summing to 51 s.", "PBE relaxation, 2 runs (6 atoms): 5 s (600 k-points, 7 steps) and 7 s (1,152 k-points, 6 steps) on 4 vCPUs (AMD EPYC).", "PBE single point with band energies (6 atoms, 600 k-points, bands at 278 k-points): 5 s on 4 vCPUs (AMD EPYC).", "Together these used 4.5 vCPU-minutes."]}}